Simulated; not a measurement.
{"formula": "BaMg2Bi2", "space_group": "I4/mmm", "property": "refractive index and optical absorption", "method": {"name": "r²SCAN+rVV10 by independent particles, moved to HSE06's gap, without excitons, local fields, phonons or spin–orbit coupling", "program": "dft", "known_error": "In our test on PbTe, whose gap spin–orbit coupling nearly closes, this method falsely made it a solar cell of 28% efficiency."}, "notes": ["If p, d or f levels of Bi form a band edge, spin–orbit coupling mixes them, which can brighten a weak or forbidden transition, though not one that parity forbids, and can shrink the spread between polarisations.", "The onsets share the error of HSE06's gap. In our tests on 56 compounds of Tl, Pb or Bi, HSE06 without spin–orbit coupling missed the measured gap by 0.5 eV on average, and was usually too wide.", "The remaining notes are on the crystal's structure and ground state.", "The ground state's two gaps alone don't show whether spin–orbit coupling has inverted the bands.", "Without spin–orbit coupling, the gap in r²SCAN+rVV10 of a compound of Pb, Bi or Po can be far wider than the real one, as it is in PbTe and Bi₂Te₃.", "With spin–orbit coupling a gap in r²SCAN+rVV10 is usually too narrow, unless the bands are inverted, so it needn't be nearer the real one than the gap without."], "caution": "Some of these results are doubtful; see the notes after them.", "structure": {"cell": {"a": 4.625, "c": 14.981}, "sites": [["Ba", "2a", 0, 0, 0], ["Mg", "4d", 0, 0.5, 0.25], ["Bi", "4e", 0, 0, 0.372]], "relaxed_in": "r²SCAN+rVV10", "starting_structure": "a calculated one from the Alexandria database"}, "values": {"refractive_index_at_long_wavelengths": 3.55, "electronic_permittivity": 12.6, "refractive_index_at_589_nm": 4.95, "refractive_index_at_589_nm_by_polarisation": {"across c": 4.14, "along c": 6.59}, "birefringence_at_long_wavelengths": 0.442, "birefringence_at_589_nm": 2.448, "abbe_number": null, "onset_of_direct_absorption_at_1_per_μm_eV": 1.28, "onset_above_band_gap_eV": 0.72, "onset_of_direct_absorption_at_10_per_μm_eV": 1.97, "direct_absorption_at_589_nm_per_μm": 26, "efficiency_of_an_ideal_solar_cell_0.5_μm_thick_by_direct_absorption_percent": 10.4}, "ground_state": {"method": "r²SCAN+rVV10", "program": "dft", "energy_above_hull_meV_per_atom": 21, "magnetic_order": "none"}, "notes_on_the_results": {"notes": ["Spin–orbit coupling takes much of HSE06's gap, so this spectrum, which lacks it, may be far from the real one.", "Every transition is moved up by 0.20 eV, which makes the least direct gap 0.85 eV, as in HSE06. The band gap in HSE06 is 0.56 eV, and without phonons nothing is absorbed between the two.", "The transition across r²SCAN+rVV10's least direct gap, at Γ, is forbidden or nearly so: its Kane energy 2|p|²/m is under 0.01 eV. The first transition at that point whose mean Kane energy is 1 eV or more lies 0.39 eV higher.", "Direct absorption that is under 1 per μm, but can still matter in a thick piece, begins at the least direct gap of 0.85 eV.", "Some polarisation reaches 1 per μm at 1.19 eV, and at 1.35 eV all of them do, a spread of 0.17 eV. By axis, it is first reached at 1.35 eV across c and 1.19 eV along c.", "Up to 8 eV, the mean ε₂, smoothed by 0.1 eV, has peaks of 20 at 2.9 eV and 19 at 3.4 eV.", "Light of 589 nm lies above the direct gap, so the index there is the real part of a complex one, which we haven't tested and which can change fast with the wavelength. The mean index rises by 0.0137 from 656 to 486 nm, for an Abbe number of 287.0, which doesn't count, since the crystal absorbs at or near those wavelengths.", "The mean indices, the absorption, its onsets and the efficiency are from n and k averaged over the three principal polarisations, whose permittivities are the eigenvalues of the complex tensor. The electronic permittivity is the mean of those eigenvalues in the static limit, and so needn't be the mean index squared. At 589 nm the three polarisations have indices of 4.14, 4.14 and 6.59, and coefficients 4πk/λ of 8.3, 8.3 and 62 per μm. Where the polarisations differ much, a real film or powder can be far from their mean, depending on its grains' size and orientation.", "Sunlight (AM1.5G) offers 64.4 mA/cm² above the band gap of 0.56 eV, of which a film 500 nm thick on a mirror, with no reflection at its front, absorbs 40.2 by direct transitions. With only the radiative loss of a perfect absorber with that gap, a film's efficiency would be 10.4%.", "Spin–orbit coupling, which is left out, narrows the least direct gap by 0.44 eV, and may move the onsets by as much. A solar cell's efficiency could be far from this one.", "Spin–orbit coupling may invert these bands, which would make this spectrum's edge false.", "The remaining notes are on the crystal's structure and ground state.", "The crystal lies 21 meV per atom above another structure of this formula, a measured one (COD 7221204) in space group P-3m1."]}, "run_times": {"this_property": ["HSE06 single point with band energies (5 atoms, 147 k-points, bands at 7 k-points): 19 s on 16 vCPUs (AMD EPYC).", "r²SCAN+rVV10 single point with independent-particle optics (5 atoms, 243 k-points, 64 bands, k·p interpolation between the k-points): 47 s on 4 vCPUs (AMD EPYC).", "r²SCAN+rVV10 single point with independent-particle optics (5 atoms, 243 k-points, 1 k-point for the optics, 14 empty bands): 22 s on 4 vCPUs (AMD EPYC).", "Together these used 9.7 vCPU-minutes."]}}